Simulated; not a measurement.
{"formula": "BaNbRhAs2", "space_group": "I-4m2", "property": "surface energy and work function", "of": {"face": "(1 0 1)", "terminations": ["Nb, with As at 0.44 Å beneath it as cut", "Ba, with Rh at 0.98 Å beneath it as cut"]}, "method": {"name": "r²SCAN on a slab", "program": "dft", "known_error": "In our r²SCAN tests, work functions were 0.2 eV too low on average and up to 0.7 (37 faces of 16 crystals), and five elements' mean surface energies within 21% of measurement; compounds' are untested."}, "notes": ["The surface stress is rough: in our test on one face of a metal, it went from 0.8 to 1.9 N/m with the mesh and the thickness.", "The cut breaks 13.8 Ba–As (3.45 Å), 6.9 Nb–Rh (2.90 Å), 3.4 Nb–As (2.55 Å) and 3.4 Rh–As (2.55 Å) bonds per nm², for the two new faces together.", "The slab's two sides differ, so its energy and stress are their means, and any pair of numbers is in the order of the terminations.", "The slab is bare and stoichiometric. A learned potential (PET-OMat) chose its cut and starting positions, from which r²SCAN relaxed it, with its middle held. A reconstruction may have been missed, and no other thickness was tried."], "caution": "Some of these results are doubtful; see the notes after them.", "values": {"mean_surface_energy_J_per_m2": 1.24, "work_function_eV": [3.74, 1.76], "mean_tensile_surface_stress_averaged_over_directions_N_per_m": 0.3, "outer_atoms_move_out_from_slab_middle_A": [{"Nb": -0.33}, {"Ba": -0.31}]}, "structure": {"cell": {"a": 4.099, "c": 13.585}, "sites": [["Ba", "2a", 0, 0, 0], ["Nb", "2c", 0, 0.5, 0.25], ["Rh", "2d", 0, 0.5, 0.75], ["As", "4e", 0, 0, 0.3618]], "relaxed_in": "r²SCAN", "starting_structure": "a calculated one from the Alexandria database", "slab": {"atoms": 20, "thickness_A": 15.7, "surface_cell": {"a": 4.1, "b": 7.39, "gamma": 106.1}}}, "ground_state": {"method": "r²SCAN", "program": "dft", "energy_above_hull_meV_per_atom": 25, "magnetic_order": "none"}, "notes_on_the_results": {"notes": ["Those differ slightly, which adds to the error of any difference between the runs, and can by itself fail a check.", "Another cut of this face gives 1.12 J/m², as the mean of its two sides."]}, "run_times": {"this_property": ["The learned potential PET-OMat, first guess at the structure, which DFT may not use (5 atoms): 11 s on 4 vCPUs (AMD EPYC).", "The learned potential PET-OMat, screening and relaxations of candidate slabs, 3 runs (at most 112 atoms): from 41 s (1 face) to 1.9 min (12 faces) on 16 vCPUs (AMD EPYC), summing to 3.4 min.", "r²SCAN relaxation in a fixed cell, 5 runs (cell with vacuum): from 12 s (20 atoms, 49 k-points, 4 steps) to 3.0 min (50 atoms, 20 k-points, 11 steps) on 16 vCPUs, summing to 7.9 min.", "r²SCAN single point (20 atoms, 100 k-points, cell with vacuum): 63 s on 16 vCPUs (Intel Xeon).", "r²SCAN single point, 6 runs: from 12 s (10 atoms, 10×10×10 k-mesh) to 1.8 min (20 atoms, 112 k-points, cell with vacuum) on 16 vCPUs, summing to 6.5 min.", "r²SCAN single point, 2 runs (5 atoms): 2.1 min (1,848 k-points) and 2.4 min (1,904 k-points) on 4 vCPUs (Intel Xeon).", "Together these used 5.3 vCPU-hours.", "These runs were for 5 cuts of its faces together."]}}